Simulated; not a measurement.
{"series": "on β-Si₃N₄(0001) with 6.0 NH₂ and 6.0 NH per nm²: CoL₂ binds at N–H and loses L as HL", "what_changes": "the ligand L", "about": "These values are gathered from the members' own records, and the series may have further members that aren't given here. A pair of members is compared in the methods that have both. The methods disagree on it if two put it in opposite orders, each by more than any stated margin, and it's otherwise too close to tell if one is within that margin. Signs are counted likewise. A percentage is null where the mean size is within the margin. Agreement between methods doesn't show that they're right.", "quantities": [{"quantity": "the barrier from the lowest earlier minimum on the surface to the saddle, in eV", "methods_and_checks": [{"for": ["Cp"], "about": "Plane-wave PAW DFT on slabs in the DFT code, with no zero-point terms. A learned potential proposed the structures, r²SCAN+rVV10 converged them, and any other method is a single point on those. This sort of step missed our check against measurements. Against 4 measured apparent activation energies, of silanes with silica's OH and of water with Al–CH₃, with zero-point terms added, r²SCAN+rVV10 was off by 0.27 eV on average (31% of their mean size), and too low in 2. On the same structures the error was 0.26 eV (30%) in HSE06-D3(BJ), 0.28 eV (33%) in rev-vdW-DF2, 0.48 eV (56%) in RPBE. Of 5 differences over 0.3 eV between those cases, r²SCAN+rVV10 had the right sign in 3, and was off by 0.45 eV (55%) on average. One reference was measured in supercritical CO₂, and one is our slope through two measured rates. No barrier of a metal precursor, or on a nitride, was checked. As a rough test of energies, one molecule's ligand exchanges in r²SCAN+rVV10 released this share of a whole cycle's measured heat, which includes the film's condensation: 72% for Al₂O₃. RPBE has no dispersion term, so can put a state that dispersion binds, as it does a large adsorbed molecule, far too high. The methods' agreement is therefore also counted without it. A value “on a cluster” is a hybrid's on the slab, corrected to the named method on a cluster that is cut from it, and so isn't independent of that hybrid's."}, {"for": ["iPr-amd"], "about": "Plane-wave PAW DFT on slabs in the DFT code, with no zero-point terms. A learned potential proposed the structures, r²SCAN+rVV10 converged them, and any other method is a single point on those. This sort of step missed our check against measurements. Against 4 measured apparent activation energies, of silanes with silica's OH and of water with Al–CH₃, with zero-point terms added, r²SCAN+rVV10 was off by 0.27 eV on average (31% of their mean size), and too low in 2. On the same structures the error was 0.26 eV (30%) in HSE06-D3(BJ), 0.28 eV (33%) in rev-vdW-DF2, 0.48 eV (56%) in RPBE. Of 5 differences over 0.3 eV between those cases, r²SCAN+rVV10 had the right sign in 3, and was off by 0.45 eV (55%) on average. One reference was measured in supercritical CO₂, and one is our slope through two measured rates. No barrier of a metal precursor, or on a nitride, was checked. As a rough test of energies, one molecule's ligand exchanges in r²SCAN+rVV10 released this share of a whole cycle's measured heat, which includes the film's condensation: 72% for Al₂O₃. RPBE has no dispersion term, so can put a state that dispersion binds, as it does a large adsorbed molecule, far too high. The methods' agreement is therefore also counted without it."}], "members": [{"member": "Cp", "note": "Its own record lists a doubt.", "r²SCAN+rVV10": 1.98, "HSE06-D3(BJ)": 2.05, "rev-vdW-DF2": 2.0, "RPBE": 2.67, "ωB97M-V on a cluster": 2.24}, {"member": "iPr-amd", "note": "Its own record lists a doubt. Its path starts with a bond already parted, so its barrier may be only a later part's.", "r²SCAN+rVV10": 0.53, "HSE06-D3(BJ)": 0.56, "rev-vdW-DF2": 0.74, "RPBE": 2.12, "ωB97M-V": 0.51}], "agreement": {"margin": 0.03, "all methods but RPBE and ωB97M-V on a cluster": {"on_each_member's_sign": {"agree": 2, "disagree": 0}, "on_each_pair's_order": {"agree": 1, "disagree": 0}}, "all methods": {"on_each_member's_sign": {"agree": 2, "disagree": 0}, "on_each_pair's_order": {"agree": 1, "disagree": 0}}, "HSE06-D3(BJ) against r²SCAN+rVV10": {"on_each_member's_sign": {"agree": 2, "disagree": 0}, "on_each_pair's_order": {"agree": 1, "disagree": 0}, "mean_difference": 0.05, "mean_absolute_difference_as_percent_of_the_mean_size": 4.0, "mean_absolute_difference_in_changes_between_members_as_percent_of_their_mean_size": 2.8}, "rev-vdW-DF2 against r²SCAN+rVV10": {"on_each_member's_sign": {"agree": 2, "disagree": 0}, "on_each_pair's_order": {"agree": 1, "disagree": 0}, "mean_difference": 0.115, "mean_absolute_difference_as_percent_of_the_mean_size": 9.2, "mean_absolute_difference_in_changes_between_members_as_percent_of_their_mean_size": 13.1}, "RPBE against r²SCAN+rVV10": {"on_each_member's_sign": {"agree": 2, "disagree": 0}, "on_each_pair's_order": {"agree": 1, "disagree": 0}, "mean_difference": 1.14, "mean_absolute_difference_as_percent_of_the_mean_size": 90.8, "mean_absolute_difference_in_changes_between_members_as_percent_of_their_mean_size": 62.1}}}, {"quantity": "the largest rise on the whole way from the reactants to the products, any desorption included, in eV", "methods_and_checks": [{"for": ["Cp"], "about": "Plane-wave PAW DFT on slabs in the DFT code, with no zero-point terms. A learned potential proposed the structures, r²SCAN+rVV10 converged them, and any other method is a single point on those. This sort of step missed our check against measurements. Against 4 measured apparent activation energies, of silanes with silica's OH and of water with Al–CH₃, with zero-point terms added, r²SCAN+rVV10 was off by 0.27 eV on average (31% of their mean size), and too low in 2. On the same structures the error was 0.26 eV (30%) in HSE06-D3(BJ), 0.28 eV (33%) in rev-vdW-DF2, 0.48 eV (56%) in RPBE. Of 5 differences over 0.3 eV between those cases, r²SCAN+rVV10 had the right sign in 3, and was off by 0.45 eV (55%) on average. One reference was measured in supercritical CO₂, and one is our slope through two measured rates. No barrier of a metal precursor, or on a nitride, was checked. As a rough test of energies, one molecule's ligand exchanges in r²SCAN+rVV10 released this share of a whole cycle's measured heat, which includes the film's condensation: 72% for Al₂O₃. RPBE has no dispersion term, so can put a state that dispersion binds, as it does a large adsorbed molecule, far too high. The methods' agreement is therefore also counted without it. A value “on a cluster” is a hybrid's on the slab, corrected to the named method on a cluster that is cut from it, and so isn't independent of that hybrid's."}, {"for": ["iPr-amd"], "about": "Plane-wave PAW DFT on slabs in the DFT code, with no zero-point terms. A learned potential proposed the structures, r²SCAN+rVV10 converged them, and any other method is a single point on those. This sort of step missed our check against measurements. Against 4 measured apparent activation energies, of silanes with silica's OH and of water with Al–CH₃, with zero-point terms added, r²SCAN+rVV10 was off by 0.27 eV on average (31% of their mean size), and too low in 2. On the same structures the error was 0.26 eV (30%) in HSE06-D3(BJ), 0.28 eV (33%) in rev-vdW-DF2, 0.48 eV (56%) in RPBE. Of 5 differences over 0.3 eV between those cases, r²SCAN+rVV10 had the right sign in 3, and was off by 0.45 eV (55%) on average. One reference was measured in supercritical CO₂, and one is our slope through two measured rates. No barrier of a metal precursor, or on a nitride, was checked. As a rough test of energies, one molecule's ligand exchanges in r²SCAN+rVV10 released this share of a whole cycle's measured heat, which includes the film's condensation: 72% for Al₂O₃. RPBE has no dispersion term, so can put a state that dispersion binds, as it does a large adsorbed molecule, far too high. The methods' agreement is therefore also counted without it."}], "members": [{"member": "Cp", "note": "Its own record lists a doubt.", "r²SCAN+rVV10": 1.98, "HSE06-D3(BJ)": 2.05, "rev-vdW-DF2": 2.14, "RPBE": 2.97, "ωB97M-V on a cluster": 2.24}, {"member": "iPr-amd", "note": "Its own record lists a doubt. Its path starts with a bond already parted, so its barrier may be only a later part's.", "r²SCAN+rVV10": 1.42, "HSE06-D3(BJ)": 1.39, "rev-vdW-DF2": 1.43, "RPBE": 2.69, "ωB97M-V": 1.42}], "agreement": {"margin": 0.03, "all methods but RPBE and ωB97M-V on a cluster": {"on_each_member's_sign": {"agree": 2, "disagree": 0}, "on_each_pair's_order": {"agree": 1, "disagree": 0}}, "all methods": {"on_each_member's_sign": {"agree": 2, "disagree": 0}, "on_each_pair's_order": {"agree": 1, "disagree": 0}}, "HSE06-D3(BJ) against r²SCAN+rVV10": {"on_each_member's_sign": {"agree": 2, "disagree": 0}, "on_each_pair's_order": {"agree": 1, "disagree": 0}, "mean_difference": 0.02, "mean_absolute_difference_as_percent_of_the_mean_size": 2.9, "mean_absolute_difference_in_changes_between_members_as_percent_of_their_mean_size": 17.9}, "rev-vdW-DF2 against r²SCAN+rVV10": {"on_each_member's_sign": {"agree": 2, "disagree": 0}, "on_each_pair's_order": {"agree": 1, "disagree": 0}, "mean_difference": 0.085, "mean_absolute_difference_as_percent_of_the_mean_size": 5.0, "mean_absolute_difference_in_changes_between_members_as_percent_of_their_mean_size": 26.8}, "RPBE against r²SCAN+rVV10": {"on_each_member's_sign": {"agree": 2, "disagree": 0}, "on_each_pair's_order": {"agree": 1, "disagree": 0}, "mean_difference": 1.13, "mean_absolute_difference_as_percent_of_the_mean_size": 66.5, "mean_absolute_difference_in_changes_between_members_as_percent_of_their_mean_size": 50.0}}}, {"quantity": "the saddle's energy from the gas, in eV", "methods_and_checks": [{"for": ["Cp"], "about": "Plane-wave PAW DFT on slabs in the DFT code, with no zero-point terms. A learned potential proposed the structures, r²SCAN+rVV10 converged them, and any other method is a single point on those. This sort of step missed our check against measurements. Against 4 measured apparent activation energies, of silanes with silica's OH and of water with Al–CH₃, with zero-point terms added, r²SCAN+rVV10 was off by 0.27 eV on average (31% of their mean size), and too low in 2. On the same structures the error was 0.26 eV (30%) in HSE06-D3(BJ), 0.28 eV (33%) in rev-vdW-DF2, 0.48 eV (56%) in RPBE. Of 5 differences over 0.3 eV between those cases, r²SCAN+rVV10 had the right sign in 3, and was off by 0.45 eV (55%) on average. One reference was measured in supercritical CO₂, and one is our slope through two measured rates. No barrier of a metal precursor, or on a nitride, was checked. As a rough test of energies, one molecule's ligand exchanges in r²SCAN+rVV10 released this share of a whole cycle's measured heat, which includes the film's condensation: 72% for Al₂O₃. RPBE has no dispersion term, so can put a state that dispersion binds, as it does a large adsorbed molecule, far too high. The methods' agreement is therefore also counted without it. A value “on a cluster” is a hybrid's on the slab, corrected to the named method on a cluster that is cut from it, and so isn't independent of that hybrid's."}, {"for": ["iPr-amd"], "about": "Plane-wave PAW DFT on slabs in the DFT code, with no zero-point terms. A learned potential proposed the structures, r²SCAN+rVV10 converged them, and any other method is a single point on those. This sort of step missed our check against measurements. Against 4 measured apparent activation energies, of silanes with silica's OH and of water with Al–CH₃, with zero-point terms added, r²SCAN+rVV10 was off by 0.27 eV on average (31% of their mean size), and too low in 2. On the same structures the error was 0.26 eV (30%) in HSE06-D3(BJ), 0.28 eV (33%) in rev-vdW-DF2, 0.48 eV (56%) in RPBE. Of 5 differences over 0.3 eV between those cases, r²SCAN+rVV10 had the right sign in 3, and was off by 0.45 eV (55%) on average. One reference was measured in supercritical CO₂, and one is our slope through two measured rates. No barrier of a metal precursor, or on a nitride, was checked. As a rough test of energies, one molecule's ligand exchanges in r²SCAN+rVV10 released this share of a whole cycle's measured heat, which includes the film's condensation: 72% for Al₂O₃. RPBE has no dispersion term, so can put a state that dispersion binds, as it does a large adsorbed molecule, far too high. The methods' agreement is therefore also counted without it."}], "members": [{"member": "Cp", "note": "Its own record lists a doubt.", "r²SCAN+rVV10": 1.44, "HSE06-D3(BJ)": 1.48, "rev-vdW-DF2": 1.54, "RPBE": 2.97, "ωB97M-V on a cluster": 1.68}, {"member": "iPr-amd", "note": "Its own record lists a doubt. Its path starts with a bond already parted, so its barrier may be only a later part's.", "r²SCAN+rVV10": -0.45, "HSE06-D3(BJ)": -0.46, "rev-vdW-DF2": -0.09, "RPBE": 2.69, "ωB97M-V": -0.55}], "agreement": {"margin": 0.03, "all methods but RPBE and ωB97M-V on a cluster": {"on_each_member's_sign": {"agree": 2, "disagree": 0}, "on_each_pair's_order": {"agree": 1, "disagree": 0}}, "all methods": {"on_each_member's_sign": {"agree": 1, "disagree": 1}, "on_each_pair's_order": {"agree": 1, "disagree": 0}}, "HSE06-D3(BJ) against r²SCAN+rVV10": {"on_each_member's_sign": {"agree": 2, "disagree": 0}, "on_each_pair's_order": {"agree": 1, "disagree": 0}, "mean_difference": 0.015, "mean_absolute_difference_as_percent_of_the_mean_size": 2.6, "mean_absolute_difference_in_changes_between_members_as_percent_of_their_mean_size": 2.6}, "rev-vdW-DF2 against r²SCAN+rVV10": {"on_each_member's_sign": {"agree": 2, "disagree": 0}, "on_each_pair's_order": {"agree": 1, "disagree": 0}, "mean_difference": 0.23, "mean_absolute_difference_as_percent_of_the_mean_size": 24.3, "mean_absolute_difference_in_changes_between_members_as_percent_of_their_mean_size": 13.8}, "RPBE against r²SCAN+rVV10": {"on_each_member's_sign": {"agree": 1, "disagree": 1}, "on_each_pair's_order": {"agree": 1, "disagree": 0}, "mean_difference": 2.33, "mean_absolute_difference_as_percent_of_the_mean_size": 247.1, "mean_absolute_difference_in_changes_between_members_as_percent_of_their_mean_size": 85.2}}}, {"quantity": "the adsorption energy, in eV", "methods_and_checks": [{"for": ["Cp"], "about": "Plane-wave PAW DFT on slabs in the DFT code, with no zero-point terms. A learned potential proposed the structures, r²SCAN+rVV10 converged them, and any other method is a single point on those. This sort of step missed our check against measurements. Against 4 measured apparent activation energies, of silanes with silica's OH and of water with Al–CH₃, with zero-point terms added, r²SCAN+rVV10 was off by 0.27 eV on average (31% of their mean size), and too low in 2. On the same structures the error was 0.26 eV (30%) in HSE06-D3(BJ), 0.28 eV (33%) in rev-vdW-DF2, 0.48 eV (56%) in RPBE. Of 5 differences over 0.3 eV between those cases, r²SCAN+rVV10 had the right sign in 3, and was off by 0.45 eV (55%) on average. One reference was measured in supercritical CO₂, and one is our slope through two measured rates. No barrier of a metal precursor, or on a nitride, was checked. As a rough test of energies, one molecule's ligand exchanges in r²SCAN+rVV10 released this share of a whole cycle's measured heat, which includes the film's condensation: 72% for Al₂O₃. RPBE has no dispersion term, so can put a state that dispersion binds, as it does a large adsorbed molecule, far too high. The methods' agreement is therefore also counted without it. A value “on a cluster” is a hybrid's on the slab, corrected to the named method on a cluster that is cut from it, and so isn't independent of that hybrid's."}, {"for": ["iPr-amd"], "about": "Plane-wave PAW DFT on slabs in the DFT code, with no zero-point terms. A learned potential proposed the structures, r²SCAN+rVV10 converged them, and any other method is a single point on those. This sort of step missed our check against measurements. Against 4 measured apparent activation energies, of silanes with silica's OH and of water with Al–CH₃, with zero-point terms added, r²SCAN+rVV10 was off by 0.27 eV on average (31% of their mean size), and too low in 2. On the same structures the error was 0.26 eV (30%) in HSE06-D3(BJ), 0.28 eV (33%) in rev-vdW-DF2, 0.48 eV (56%) in RPBE. Of 5 differences over 0.3 eV between those cases, r²SCAN+rVV10 had the right sign in 3, and was off by 0.45 eV (55%) on average. One reference was measured in supercritical CO₂, and one is our slope through two measured rates. No barrier of a metal precursor, or on a nitride, was checked. As a rough test of energies, one molecule's ligand exchanges in r²SCAN+rVV10 released this share of a whole cycle's measured heat, which includes the film's condensation: 72% for Al₂O₃. RPBE has no dispersion term, so can put a state that dispersion binds, as it does a large adsorbed molecule, far too high. The methods' agreement is therefore also counted without it."}], "members": [{"member": "Cp", "note": "Its own record lists a doubt.", "r²SCAN+rVV10": -0.54, "HSE06-D3(BJ)": -0.57, "rev-vdW-DF2": -0.46, "RPBE": 0.3, "ωB97M-V on a cluster": -0.56}, {"member": "iPr-amd", "note": "Its own record lists a doubt. Its path starts with a bond already parted, so its barrier may be only a later part's.", "r²SCAN+rVV10": -0.97, "HSE06-D3(BJ)": -1.02, "rev-vdW-DF2": -0.83, "RPBE": 0.57, "ωB97M-V": -1.07}], "agreement": {"margin": 0.03, "all methods but RPBE and ωB97M-V on a cluster": {"on_each_member's_sign": {"agree": 2, "disagree": 0}, "on_each_pair's_order": {"agree": 1, "disagree": 0}}, "all methods": {"on_each_member's_sign": {"agree": 0, "disagree": 2}, "on_each_pair's_order": {"agree": 0, "disagree": 1}}, "HSE06-D3(BJ) against r²SCAN+rVV10": {"on_each_member's_sign": {"agree": 2, "disagree": 0}, "on_each_pair's_order": {"agree": 1, "disagree": 0}, "mean_difference": -0.04, "mean_absolute_difference_as_percent_of_the_mean_size": 5.3, "mean_absolute_difference_in_changes_between_members_as_percent_of_their_mean_size": 4.7}, "rev-vdW-DF2 against r²SCAN+rVV10": {"on_each_member's_sign": {"agree": 2, "disagree": 0}, "on_each_pair's_order": {"agree": 1, "disagree": 0}, "mean_difference": 0.11, "mean_absolute_difference_as_percent_of_the_mean_size": 14.6, "mean_absolute_difference_in_changes_between_members_as_percent_of_their_mean_size": 14.0}, "RPBE against r²SCAN+rVV10": {"on_each_member's_sign": {"agree": 0, "disagree": 2}, "on_each_pair's_order": {"agree": 0, "disagree": 1}, "mean_difference": 1.19, "mean_absolute_difference_as_percent_of_the_mean_size": 157.6, "mean_absolute_difference_in_changes_between_members_as_percent_of_their_mean_size": 162.8}}}, {"quantity": "the reaction energy, in eV", "methods_and_checks": [{"for": ["Cp"], "about": "Plane-wave PAW DFT on slabs in the DFT code, with no zero-point terms. A learned potential proposed the structures, r²SCAN+rVV10 converged them, and any other method is a single point on those. This sort of step missed our check against measurements. Against 4 measured apparent activation energies, of silanes with silica's OH and of water with Al–CH₃, with zero-point terms added, r²SCAN+rVV10 was off by 0.27 eV on average (31% of their mean size), and too low in 2. On the same structures the error was 0.26 eV (30%) in HSE06-D3(BJ), 0.28 eV (33%) in rev-vdW-DF2, 0.48 eV (56%) in RPBE. Of 5 differences over 0.3 eV between those cases, r²SCAN+rVV10 had the right sign in 3, and was off by 0.45 eV (55%) on average. One reference was measured in supercritical CO₂, and one is our slope through two measured rates. No barrier of a metal precursor, or on a nitride, was checked. As a rough test of energies, one molecule's ligand exchanges in r²SCAN+rVV10 released this share of a whole cycle's measured heat, which includes the film's condensation: 72% for Al₂O₃. RPBE has no dispersion term, so can put a state that dispersion binds, as it does a large adsorbed molecule, far too high. The methods' agreement is therefore also counted without it. A value “on a cluster” is a hybrid's on the slab, corrected to the named method on a cluster that is cut from it, and so isn't independent of that hybrid's."}, {"for": ["iPr-amd"], "about": "Plane-wave PAW DFT on slabs in the DFT code, with no zero-point terms. A learned potential proposed the structures, r²SCAN+rVV10 converged them, and any other method is a single point on those. This sort of step missed our check against measurements. Against 4 measured apparent activation energies, of silanes with silica's OH and of water with Al–CH₃, with zero-point terms added, r²SCAN+rVV10 was off by 0.27 eV on average (31% of their mean size), and too low in 2. On the same structures the error was 0.26 eV (30%) in HSE06-D3(BJ), 0.28 eV (33%) in rev-vdW-DF2, 0.48 eV (56%) in RPBE. Of 5 differences over 0.3 eV between those cases, r²SCAN+rVV10 had the right sign in 3, and was off by 0.45 eV (55%) on average. One reference was measured in supercritical CO₂, and one is our slope through two measured rates. No barrier of a metal precursor, or on a nitride, was checked. As a rough test of energies, one molecule's ligand exchanges in r²SCAN+rVV10 released this share of a whole cycle's measured heat, which includes the film's condensation: 72% for Al₂O₃. RPBE has no dispersion term, so can put a state that dispersion binds, as it does a large adsorbed molecule, far too high. The methods' agreement is therefore also counted without it."}], "members": [{"member": "Cp", "note": "Its own record lists a doubt. In RPBE another of its products lies lower.", "r²SCAN+rVV10": 0.93, "HSE06-D3(BJ)": 0.26, "rev-vdW-DF2": 1.54, "RPBE": 1.83}, {"member": "iPr-amd", "note": "Its own record lists a doubt. Its path starts with a bond already parted, so its barrier may be only a later part's.", "r²SCAN+rVV10": 0.03, "HSE06-D3(BJ)": -0.06, "rev-vdW-DF2": 0.21, "RPBE": 1.23, "ωB97M-V": 0.0}], "agreement": {"margin": 0.03, "all methods but RPBE": {"on_each_member's_sign": {"agree": 1, "disagree": 1}, "on_each_pair's_order": {"agree": 1, "disagree": 0}}, "all methods": {"on_each_member's_sign": {"agree": 1, "disagree": 1}, "on_each_pair's_order": {"agree": 1, "disagree": 0}}, "HSE06-D3(BJ) against r²SCAN+rVV10": {"on_each_member's_sign": {"agree": 1, "disagree": 0, "too_close_to_tell": 1}, "on_each_pair's_order": {"agree": 1, "disagree": 0}, "mean_difference": -0.38, "mean_absolute_difference_as_percent_of_the_mean_size": 79.2, "mean_absolute_difference_in_changes_between_members_as_percent_of_their_mean_size": 64.4}, "rev-vdW-DF2 against r²SCAN+rVV10": {"on_each_member's_sign": {"agree": 1, "disagree": 0, "too_close_to_tell": 1}, "on_each_pair's_order": {"agree": 1, "disagree": 0}, "mean_difference": 0.395, "mean_absolute_difference_as_percent_of_the_mean_size": 82.3, "mean_absolute_difference_in_changes_between_members_as_percent_of_their_mean_size": 47.8}, "RPBE against r²SCAN+rVV10": {"on_each_member's_sign": {"agree": 1, "disagree": 0, "too_close_to_tell": 1}, "on_each_pair's_order": {"agree": 1, "disagree": 0}, "mean_difference": 1.05, "mean_absolute_difference_as_percent_of_the_mean_size": 218.7, "mean_absolute_difference_in_changes_between_members_as_percent_of_their_mean_size": 33.3}}}]}